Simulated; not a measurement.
{"formula": "MgAlON", "space_group": "Pca2_1", "property": "spin–orbit splittings at the band edges", "method": {"name": "r²SCAN with spin–orbit coupling", "program": "dft", "known_error": "In our tests on 11 semiconductors with no atom heavier than tellurium, r²SCAN's split-off energies were typically 5% under the measured ones (in Carrier and Wei, arXiv:cond-mat/0403409), while its gaps are usually too narrow, and its spin splittings have had only one test against measurement (Sakano et al., arXiv:1205.3005)."}, "notes": ["The bands, and so the gap, were made self-consistent with spin–orbit coupling, with no atom moved.", "The remaining notes are on the crystal's structure and ground state.", "The gap in r²SCAN is typically 20 to 30% too narrow, by our tests."], "structure": {"cell": {"a": 5.525, "b": 6.355, "c": 5.062}, "sites": [["Mg", "4a", 0.0829, 0.1343, 0], ["Al", "4a", 0.0867, 0.6143, 0.0067], ["O", "4a", 0.067, 0.1382, 0.6016], ["N", "4a", 0.0975, 0.6105, 0.6374]], "relaxed_in": "r²SCAN", "starting_structure": "a calculated one from the Open Quantum Materials Database"}, "values": {"r²SCAN_gap_without_the_coupling_eV": 3.57, "r²SCAN_gap_with_the_coupling_eV": 3.57, "valence_top_at": "Γ", "conduction_bottom_at": "Γ", "valence_spin_splitting_meV": 1, "valence_spin_splitting_coefficient_α_eV_Å": "under 0.05", "conduction_spin_splitting_meV": 0, "conduction_spin_splitting_coefficient_α_eV_Å": "under 0.05"}, "ground_state": {"method": "r²SCAN", "program": "dft", "energy_above_hull_meV_per_atom": 85, "magnetic_order": "none"}, "notes_on_the_results": {"notes": ["Without the coupling, neither edge is a threefold level that lies clear of the other bands, so no split-off energy is given.", "Spins at the valence edge: the band's two branches lie within 1 meV of each other. Near Γ they have no splitting that is linear in k, or one with a coefficient under 0.05 eV Å.", "Spins at the conduction edge: the band's two branches lie within 1 meV of each other. Near Γ they have no splitting that is linear in k, or one with a coefficient under 0.05 eV Å."]}, "run_times": {"this_property": ["r²SCAN+SOC single point with band energies (16 atoms, 48 k-points, with a search for the band edges over many further k-points): 27 s on 16 vCPUs (AMD EPYC)."]}}